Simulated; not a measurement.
{"formula": "Li2CoRh2O6", "space_group": "C2/m", "property": "band gap", "method": {"name": "HSE06, without phonons or spin–orbit coupling", "program": "dft", "known_error": "In our one test on a magnet of a 4d or 5d metal HSE06's gap was about 2 eV wider than the measured one, and in 44 magnetic insulators of 3d metals it missed by 0.7 eV on average."}, "notes": ["Whether the gap is direct is judged in the zone of the magnetic cell, which is twice as large as the crystal's primitive cell and folds its bands.", "If this gap lies between the filled and the empty d levels of Co, HSE06 may overstate it, since in pyrite it sets such levels over 1 eV farther apart than GW does (Zhang and Jiang, 2021, Front. Chem. 9, 747972).", "An atomic sphere holds only a third to three quarters of a 4d or 5d ion's spin.", "The remaining notes are on the crystal's structure and ground state.", "r²SCAN+U can choose the wrong magnetic order, or give one to a crystal that really has none."], "caution": "Some of these results are doubtful; see the notes after them.", "structure": {"cell": {"a": 5.207, "b": 8.558, "c": 5.079, "beta": 108.67}, "sites": [["Li", "4g", 0, 0.1659, 0], ["Co", "2c", 0, 0, 0.5], ["Rh", "4h", 0, 0.342, 0.5], ["O", "4i", 0.2266, 0, 0.2715], ["O", "8j", 0.2257, 0.1662, 0.7114]], "relaxed_in": "r²SCAN+U (U = 2.3 eV on Co)", "starting_structure": "a calculated one from the Alexandria database"}, "values": {"band_gap_eV": 1.66, "gap_type": "indirect", "least_direct_gap_eV": 1.74, "sizes_of_the_largest_moments_within_atomic_spheres_μB": {"Rh": 0.31, "O": 0.11}}, "ground_state": {"method": "r²SCAN+U", "program": "dft", "energy_above_hull_meV_per_atom": 49, "band_gap_eV": 0.59, "magnetic_order": "antiferromagnetic", "kind_of_order_is_decided_in_this_method": false}, "notes_on_the_results": {"notes": ["HSE06 can hold up moments and open a false gap in a compound of a 4d or 5d metal that is really a metal, as many ruthenates and molybdates are.", "The remaining notes are on the crystal's structure and ground state.", "The magnetic order is undecided, since the lowest states are too close to rank with confidence.", "The gap depends on the order: in r²SCAN+U and on the same k-points, another state, with a net moment of 1.0 μB per formula unit, has a gap that is 0.09 eV narrower.", "The ground state leaves out spin–orbit coupling, which is strong on Rh, and can change or remove the moments, and with them the order and any gap."]}, "run_times": {"this_property": ["HSE06 single point with band energies (22 atoms, 32 k-points, bands at 6 k-points, spin-polarised): 85 s on 16 vCPUs (Intel Xeon)."]}}